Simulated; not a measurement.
{"series": "A metal's adatom takes a ligand from the terrace and desorbs (the metal and its face: Nb on Nb(110); the element that it takes: Cl; the atoms of that element that it already has: 0; the atoms of that element on the cell's terrace: 1)", "what_changes": "its other ligands, which are O atoms", "about": "These values are gathered from the members' own records, and the series may have further members that aren't given here. A pair of members is compared in the methods that have both. The methods disagree on it if two put it in opposite orders, each by more than any stated margin, and it's otherwise too close to tell if one is within that margin. Signs are counted likewise. A percentage is null where the mean size is within the margin. Agreement between methods doesn't show that they're right.", "quantities": [{"quantity": "the barrier to the ligand's uptake, from the lowest earlier minimum, in eV", "methods_and_checks": ["Plane-wave PAW DFT on slabs in the DFT code, with no zero-point terms. A learned potential proposed the structures, r²SCAN+rVV10 converged them, and any other method is a single point on those. This sort of step hasn't been checked against measurements. In a related check of 14 measured bonds of H, O, Cl and I atoms to metals, r²SCAN+rVV10 overbound by a mean 12% (28% in the four with a halogen), where RPBE erred by 5%. RPBE has no dispersion term, so can put a state that dispersion binds, as it does a large adsorbed molecule, far too high. The methods' agreement is therefore also counted without it. Each member's path starts from just one arrangement. So a difference of several tenths of an eV, or as much as a barrier itself, may only reflect the side from which the ligand comes, or a missed path."], "members": [{"member": "0", "note": "Its own record lists a doubt. Its saddle is very loose, or another motion's. One of its adsorbed product's ligands still sits in a hollow of the terrace. The barrier's saddle is that of the approach across the terrace, with the new bond's atoms still 4.7 Å apart. The new bond forms over another saddle than the barrier's, which r²SCAN+rVV10 puts at +0.32 eV from the surface before the step.", "r²SCAN+rVV10": 0.37, "rev-vdW-DF2": 0.34, "RPBE": 0.32}, {"member": "1", "note": "Its own record lists a doubt. The barrier's saddle is that of the approach across the terrace, with the new bond's atoms still 5.1 Å apart. The new bond forms over another saddle than the barrier's, which r²SCAN+rVV10 puts at +0.33 eV from the surface before the step.", "r²SCAN+rVV10": 0.43, "rev-vdW-DF2": 0.36, "RPBE": 0.29}], "agreement": {"margin": 0.03, "all methods but RPBE": {"on_each_member's_sign": {"agree": 2, "disagree": 0}, "on_each_pair's_order": {"agree": 0, "disagree": 0, "too_close_to_tell": 1}}, "all methods": {"on_each_member's_sign": {"agree": 2, "disagree": 0}, "on_each_pair's_order": {"agree": 0, "disagree": 0, "too_close_to_tell": 1}}, "rev-vdW-DF2 against r²SCAN+rVV10": {"on_each_member's_sign": {"agree": 2, "disagree": 0}, "on_each_pair's_order": {"agree": 0, "disagree": 0, "too_close_to_tell": 1}, "mean_difference": -0.05, "mean_absolute_difference_as_percent_of_the_mean_size": 12.5, "mean_absolute_difference_in_changes_between_members_as_percent_of_their_mean_size": 66.7}, "RPBE against r²SCAN+rVV10": {"on_each_member's_sign": {"agree": 2, "disagree": 0}, "on_each_pair's_order": {"agree": 0, "disagree": 0, "too_close_to_tell": 1}, "mean_difference": -0.095, "mean_absolute_difference_as_percent_of_the_mean_size": 23.8, "mean_absolute_difference_in_changes_between_members_as_percent_of_their_mean_size": 150.0}}}, {"quantity": "the reaction energy of the ligand's uptake, to the lowest adsorbed product found, in eV", "methods_and_checks": ["Plane-wave PAW DFT on slabs in the DFT code, with no zero-point terms. A learned potential proposed the structures, r²SCAN+rVV10 converged them, and any other method is a single point on those. This sort of step hasn't been checked against measurements. In a related check of 14 measured bonds of H, O, Cl and I atoms to metals, r²SCAN+rVV10 overbound by a mean 12% (28% in the four with a halogen), where RPBE erred by 5%. RPBE has no dispersion term, so can put a state that dispersion binds, as it does a large adsorbed molecule, far too high. The methods' agreement is therefore also counted without it."], "members": [{"member": "0", "note": "Its own record lists a doubt. One of its adsorbed product's ligands still sits in a hollow of the terrace.", "r²SCAN+rVV10": 0.25, "rev-vdW-DF2": 0.2, "RPBE": 0.23}, {"member": "1", "note": "Its own record lists a doubt.", "r²SCAN+rVV10": -0.01, "rev-vdW-DF2": -0.05, "RPBE": 0.02}], "agreement": {"margin": 0.03, "all methods but RPBE": {"on_each_member's_sign": {"agree": 1, "disagree": 0, "too_close_to_tell": 1}, "on_each_pair's_order": {"agree": 1, "disagree": 0}}, "all methods": {"on_each_member's_sign": {"agree": 1, "disagree": 0, "too_close_to_tell": 1}, "on_each_pair's_order": {"agree": 1, "disagree": 0}}, "rev-vdW-DF2 against r²SCAN+rVV10": {"on_each_member's_sign": {"agree": 1, "disagree": 0, "too_close_to_tell": 1}, "on_each_pair's_order": {"agree": 1, "disagree": 0}, "mean_difference": -0.045, "mean_absolute_difference_as_percent_of_the_mean_size": 34.6, "mean_absolute_difference_in_changes_between_members_as_percent_of_their_mean_size": 3.8}, "RPBE against r²SCAN+rVV10": {"on_each_member's_sign": {"agree": 1, "disagree": 0, "too_close_to_tell": 1}, "on_each_pair's_order": {"agree": 1, "disagree": 0}, "mean_difference": 0.005, "mean_absolute_difference_as_percent_of_the_mean_size": 19.2, "mean_absolute_difference_in_changes_between_members_as_percent_of_their_mean_size": 19.2}}}, {"quantity": "the desorption energy of the lowest adsorbed product found, in eV", "methods_and_checks": ["Plane-wave PAW DFT on slabs in the DFT code, with no zero-point terms. A learned potential proposed the structures, r²SCAN+rVV10 converged them, and any other method is a single point on those. This sort of step hasn't been checked against measurements. In a related check of 14 measured bonds of H, O, Cl and I atoms to metals, r²SCAN+rVV10 overbound by a mean 12% (28% in the four with a halogen), where RPBE erred by 5%. RPBE has no dispersion term, so can put a state that dispersion binds, as it does a large adsorbed molecule, far too high. The methods' agreement is therefore also counted without it."], "members": [{"member": "0", "note": "Its own record lists a doubt. One of its adsorbed product's ligands still sits in a hollow of the terrace.", "r²SCAN+rVV10": 5.61, "rev-vdW-DF2": 5.83, "RPBE": 4.59}, {"member": "1", "note": "Its own record lists a doubt.", "r²SCAN+rVV10": 6.0, "rev-vdW-DF2": 5.7, "RPBE": 4.18}], "agreement": {"margin": 0.03, "all methods but RPBE": {"on_each_member's_sign": {"agree": 2, "disagree": 0}, "on_each_pair's_order": {"agree": 0, "disagree": 1}}, "all methods": {"on_each_member's_sign": {"agree": 2, "disagree": 0}, "on_each_pair's_order": {"agree": 0, "disagree": 1}}, "rev-vdW-DF2 against r²SCAN+rVV10": {"on_each_member's_sign": {"agree": 2, "disagree": 0}, "on_each_pair's_order": {"agree": 0, "disagree": 1}, "mean_difference": -0.04, "mean_absolute_difference_as_percent_of_the_mean_size": 4.5, "mean_absolute_difference_in_changes_between_members_as_percent_of_their_mean_size": 133.3}, "RPBE against r²SCAN+rVV10": {"on_each_member's_sign": {"agree": 2, "disagree": 0}, "on_each_pair's_order": {"agree": 0, "disagree": 1}, "mean_difference": -1.42, "mean_absolute_difference_as_percent_of_the_mean_size": 24.5, "mean_absolute_difference_in_changes_between_members_as_percent_of_their_mean_size": 205.1}}}, {"quantity": "the reaction energy, to the product in the gas, in eV", "methods_and_checks": ["Plane-wave PAW DFT on slabs in the DFT code, with no zero-point terms. A learned potential proposed the structures, r²SCAN+rVV10 converged them, and any other method is a single point on those. This sort of step hasn't been checked against measurements. In a related check of 14 measured bonds of H, O, Cl and I atoms to metals, r²SCAN+rVV10 overbound by a mean 12% (28% in the four with a halogen), where RPBE erred by 5%. RPBE has no dispersion term, so can put a state that dispersion binds, as it does a large adsorbed molecule, far too high. The methods' agreement is therefore also counted without it."], "members": [{"member": "0", "note": "Its own record lists a doubt. One of its adsorbed product's ligands still sits in a hollow of the terrace.", "r²SCAN+rVV10": 5.86, "rev-vdW-DF2": 6.03, "RPBE": 4.82}, {"member": "1", "note": "Its own record lists a doubt.", "r²SCAN+rVV10": 5.99, "rev-vdW-DF2": 5.65, "RPBE": 4.2}], "agreement": {"margin": 0.03, "all methods but RPBE": {"on_each_member's_sign": {"agree": 2, "disagree": 0}, "on_each_pair's_order": {"agree": 0, "disagree": 1}}, "all methods": {"on_each_member's_sign": {"agree": 2, "disagree": 0}, "on_each_pair's_order": {"agree": 0, "disagree": 1}}, "rev-vdW-DF2 against r²SCAN+rVV10": {"on_each_member's_sign": {"agree": 2, "disagree": 0}, "on_each_pair's_order": {"agree": 0, "disagree": 1}, "mean_difference": -0.085, "mean_absolute_difference_as_percent_of_the_mean_size": 4.3, "mean_absolute_difference_in_changes_between_members_as_percent_of_their_mean_size": 392.3}, "RPBE against r²SCAN+rVV10": {"on_each_member's_sign": {"agree": 2, "disagree": 0}, "on_each_pair's_order": {"agree": 0, "disagree": 1}, "mean_difference": -1.42, "mean_absolute_difference_as_percent_of_the_mean_size": 23.9, "mean_absolute_difference_in_changes_between_members_as_percent_of_their_mean_size": 576.9}}}]}